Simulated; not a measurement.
{"formula": "CrN", "space_group": "Immm", "property": "band gap and magnetic moments under pressure", "method": {"name": "r²SCAN, from cells of slightly less and more volume with the shape and atoms relaxed, at 0 K", "program": "dft", "known_error": "In our tests of r²SCAN on nine mostly stiff crystals without moments, the gap's dE/d ln V was on average 1.0 eV from the measured one and its dE/dP 7 meV per GPa, though a soft crystal's error per GPa can be many times that, and those tests say nothing of a magnet's slopes."}, "notes": ["The remaining notes are on the crystal's structure and ground state.", "r²SCAN can choose the wrong magnetic order, or give one to a crystal that really has none."], "caution": "Some of these results are doubtful; see the notes after them.", "structure": {"cell": {"a": 2.881, "b": 2.978, "c": 4.138}, "sites": [["Cr", "2a", 0, 0, 0], ["N", "2c", 0.5, 0.5, 0]], "relaxed_in": "r²SCAN", "starting_structure": "a calculated one from the Materials Project"}, "values": {"gap_slope_with_pressure_meV_per_GPa": -4.6, "gap_slope_with_log_volume_eV": 1.23, "least_direct_gap_slope_with_log_volume_eV": 0.76, "log_moment_slope_with_log_volume": 0.5, "hydrostatic_bulk_modulus_GPa": 266}, "measured": ["The measured bulk modulus is 257 GPa, at 300 K, by x-ray diffraction under pressure (Wang et al., Physical Review B, 2012).", "A bulk modulus that is fitted to volumes under pressure depends on how fast the fit lets it rise with pressure, and can be off by several per cent. At room temperature it also tends to lie below its value at 0 K.", "Measured on CrN (Pnma): bulk modulus 262 GPa (powder, 295 K, synchrotron XRD in a diamond-anvil cell).", "Measured on CrN (Pnma): bulk modulus 243 GPa (zero-pressure modulus from compression)."], "ground_state": {"method": "r²SCAN", "program": "dft", "energy_above_hull_meV_per_atom": 0, "band_gap_eV": 0.28, "magnetic_order": "antiferromagnetic"}, "notes_on_the_results": {"notes": ["With 1% less and more volume (steps of 0.01 in ln V), and the shape and atoms relaxed, in the same magnetic order, the pressure changes by +2.71 and −2.61 GPa, which is a bulk modulus of 266 GPa. Each 1% of volume changes a by 0.37%, b by 0.27% and c by 0.36%.", "The r²SCAN gap changes by −12 meV when squeezed and by +12 meV when stretched, so dE/d ln V is 1.23 eV and dE/dP is −4.6 meV per GPa.", "The least direct gap changes by −8 meV when squeezed and by +8 meV when stretched, so its dE/d ln V is 0.76 eV and its dE/dP is −2.9 meV per GPa.", "The integral of the spin density's size, which is 1.40 μB per atom, changes by −0.51% when squeezed and by +0.50% when stretched, so d ln m/d ln V is 0.50.", "A slope of under 1 eV in the volume is within the method's error, so even its sign is unsure.", "The remaining notes are on the crystal's structure and ground state.", "The crystal's structure is within 0.1 Å of space group Fm-3m.", "The crystal's relaxation began in space group Pmmn with 4 atoms in the primitive cell, and ended within 0.03 Å of the higher symmetry of space group Immm.", "In its magnetic order, a distortion shifts atoms by up to 0.08 Å, which is averaged out in the structure that is given.", "Calculated moments can open a gap as narrow as this crystal's in one that is really a metal, as r²SCAN's do in TaSe₂, though a real gap may also be wider."]}, "run_times": {"this_property": ["r²SCAN relaxation in a fixed cell, 6 runs (8 atoms, 540 k-points, spin-polarised): from 6 s (1 step) to 11 s (4 steps) on 16 vCPUs (AMD EPYC), summing to 49 s.", "r²SCAN single point with band energies, 3 runs (8 atoms, 540 k-points, spin-polarised): from 9 s (bands at 302 k-points) to 10 s (bands at 296 k-points) on 16 vCPUs (AMD EPYC), summing to 28 s.", "Together these used 21 vCPU-minutes."]}}